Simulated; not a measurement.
{"film": "amorphous In–Ga–Zn oxide (In:Ga:Zn = 1:4:1)", "defect": "an oxygen vacancy", "method": "Plane-wave PAW DFT in VASP 6.6.1, with the potentials In_d, Ga_d_GW, Zn, O and H, at 450 eV, in a periodic amorphous cell of about 72 metal atoms, made self-consistent at the one k-point (¼, ¼, ¼). Each run begins with a rough one in PBEsol, which in a charged cell gives a BRMIX warning, as it starts from neutral atoms. Every run is a single point at a structure that r²SCAN relaxed in our DFT code, in a cell that a learned potential had quenched. A defect's structure is a minimum from a search about one site. It needn't be the lowest there, nor its charge the stable one. The cell has one defect for about 100 O, and a uniform background cancels any charge. Its O are matched to the perfect film's by the least movement, which also names any vacant site, and a distance from the defect is from the nearest of that site and its H. The O K edge is the absorption of X-rays by one O's 1s electron, in the dipole approximation, as the mean of three polarisations. The cell is made self-consistent, without spin, with a whole 1s electron or half of one taken from that O and from the cell, in the meta-GGA r²SCAN or LAK. With that density held, the empty levels are found at four special k-points. A line's energy is its level, plus the cost in total energy of the whole hole in the same functional, plus one constant for each method, which puts crystalline ZnO's highest peak at 537.6 eV, the median of seven published spectra, which span 1.1 eV. Lines are Gaussians, 1 eV wide at half height, and there are no vibrations or excitations of a second electron. Everything is for 528 to 548 eV. The edge is where the cross-section first reaches 0.25 Mb, the mean energy is weighted by it, and a peak is a maximum that stands out by 3% of the highest. An initial-state shift is the depth of r²SCAN's 1s level with no hole, less the mean in the perfect cell. For that, the levels of the half of the atoms that lie furthest from the defect are aligned with the perfect cell's. The O is the hydroxyl's, or at a vacancy the one within 4 Å whose level the vacancy changes most, up or down. It's compared with the O at the same site of the perfect film. A film's spectrum would be the mean over all its O. In, Ga and Zn count as bonded to O within 2.65, 2.35 and 2.5 Å, and to H within 2.45, 2.2 and 2.25, and H to O within 1.3.", "film's_making": "The film is modelled by 8 cubic, periodic and stoichiometric cells of 174 atoms, with no surface and no hydrogen of their own. A learned potential cooled each from a melt, at 10 K/ps from 1,900 to 700 K, at no pressure. r²SCAN relaxed the cells to zero pressure, though a cube keeps a shear stress of about 1 GPa, and aged them: it put a vacancy (neutral, and +2) or a proton at each O, or a hydride beside each metal atom, relaxed, undid that and relaxed again, and kept any form that was over 0.04 eV lower with no O–O or metal–metal bond. A wider search can still find lower ones. A sputtered or ALD film isn't made so, and its structure may differ.", "known_errors": "At three sites in r²SCAN with a whole hole, a 3×3×3 mesh in place of the four k-points changed the cross-section by 1% on average, and moved the edge and peaks by at most 0.1 eV, though a faint peak can come or go. No larger cell was tried, and no second code has repeated a spectrum.", "lab_check": "Six measured peaks of crystalline β-Ga₂O₃, In₂O₃ and Mg(OH)₂ were compared with our nearest ones. On the scale that we had fixed beforehand, from the highest peaks of ZnO and MgO, r²SCAN's with a whole hole were 1.0 eV off on average, or 30% of the peaks' spacing, which misses our bar of 15%. That matched different peaks of MgO, so after seeing the spectra we set the scale here on ZnO alone. On it the miss is 0.5 eV (15%) with a whole hole in either functional, which is no fresh test. Half a hole does as well on the oxides, but gives no separate first peak in the hydroxide. The heights weren't checked, and we found no measured spectrum of a film like these or of a defect.", "series": "O K edges: oxygen vacancies in amorphous In–Ga–Zn oxide (In:Ga:Zn = 1:4:1)", "cell": {"name": "cell 2, site 164", "atoms_with_no_defect": "In12 Ga48 Zn12 O102", "side_Å": 12.82, "film's_density_g/cm³": 5.53}, "charge": "0", "metals_about_the_vacant_site_in_the_perfect_film": "Ga3", "atoms_within_4_Å_of_the_defect_or_described_below,_by_their_numbers_in_this_cell,_xyz_in_Å": "the vacant site: 0.00 0.00 0.00; Ga 52: -1.44 0.04 0.72; Ga 13: -0.23 -1.39 -0.97; O 79: -0.54 1.13 1.93; Ga 26: 1.24 1.32 1.57; O 169: 2.62 0.17 0.92; O 137: 0.62 -2.74 0.37; Ga 33: 1.90 -1.63 1.34; O 103: -2.83 1.05 -0.06; O 88: -2.49 -1.50 1.08; O 154: 1.06 -0.88 2.86; O 80: 1.65 2.69 0.46; O 144: -1.85 -2.04 -1.63; Ga 57: -2.02 2.10 -1.31; O 167: -1.10 1.39 -2.69; O 84: 0.94 -2.22 -2.20; Zn 71: 0.80 1.21 -3.01; O 106: -1.08 3.24 -0.23; O 155: 2.43 0.12 -2.46; Ga 34: 3.46 -0.05 -0.86; O 105: 3.02 -1.99 -0.24; Zn 60: 0.65 3.79 -0.79; Ga 56: -3.35 -2.05 -0.51", "O": "atom 79", "is": "the most changed O within 4 Å", "neighbours_(and_how_many_O_each_metal_has)": "Ga at 1.83 Å (4 O), Ga at 1.86 Å (3 O), In at 2.21 Å (6 O)", "from_the_defect_Å": 2.3, "in_the_perfect_film": "Ga at 1.83 Å (4 O), Ga at 1.88 Å (5 O), In at 2.14 Å (5 O)", "moved_from_there_Å": 0.29, "initial-state_shift_in_r²SCAN_eV": 0.16, "of_which_the_change_from_the_perfect_film_eV": 0.35, "absorption_in_the_perfect_film": {"cross-section_in_Mb_at_every_0.5_eV_from_528_eV": {"r²SCAN, whole hole": "0.00 0.00 0.00 0.00 0.00 0.00 0.02 0.07 0.16 0.36 0.74 1.15 1.18 0.91 0.63 0.50 0.59 0.70 0.75 0.71 0.67 0.73 0.80 0.79 0.70 0.60 0.54 0.48 0.45 0.46 0.50 0.46 0.40 0.40 0.43 0.40 0.35 0.32 0.32 0.33 0.35", "r²SCAN, half a hole": "0.00 0.00 0.00 0.00 0.00 0.01 0.03 0.07 0.14 0.29 0.55 0.91 1.10 1.07 0.86 0.70 0.71 0.78 0.76 0.71 0.72 0.80 0.93 0.99 0.97 0.86 0.70 0.58 0.55 0.61 0.63 0.55 0.48 0.49 0.51 0.47 0.42 0.40 0.38 0.38 0.41", "LAK, whole hole": "0.00 0.00 0.00 0.00 0.00 0.00 0.03 0.09 0.19 0.39 0.75 1.10 1.09 0.85 0.62 0.54 0.64 0.72 0.72 0.65 0.62 0.70 0.78 0.76 0.66 0.56 0.52 0.47 0.43 0.44 0.49 0.47 0.40 0.39 0.42 0.41 0.36 0.32 0.32 0.32 0.34"}, "peaks_in_eV_(and_Mb)": {"r²SCAN, whole hole": "533.7 (1.22), 537.0 (0.75), 539.2 (0.81), 543.0 (0.50), 545.0 (0.43)", "r²SCAN, half a hole": "534.1 (1.11), 536.6 (0.78), 539.6 (0.99), 542.8 (0.64), 544.9 (0.51)", "LAK, whole hole": "533.7 (1.15), 536.7 (0.73), 539.1 (0.78), 543.1 (0.49)"}, "edge_eV": {"r²SCAN, whole hole": 532.28, "r²SCAN, half a hole": 532.4, "LAK, whole hole": 532.2}, "mean_energy_eV": {"r²SCAN, whole hole": 538.8, "r²SCAN, half a hole": 539.18, "LAK, whole hole": 538.78}}, "absorption_with_the_defect": {"cross-section_in_Mb_at_every_0.5_eV_from_528_eV": {"r²SCAN, whole hole": "0.00 0.00 0.00 0.00 0.00 0.00 0.01 0.06 0.22 0.52 0.80 0.96 0.95 0.95 1.03 0.91 0.77 0.72 0.74 0.71 0.64 0.58 0.60 0.60 0.49 0.38 0.38 0.41 0.40 0.41 0.44 0.43 0.40 0.38 0.36 0.36 0.38 0.34 0.33 0.37 0.38", "r²SCAN, half a hole": "0.00 0.00 0.00 0.00 0.00 0.01 0.03 0.08 0.23 0.48 0.69 0.85 0.86 0.89 1.04 1.10 1.02 1.02 0.98 0.88 0.77 0.75 0.82 0.76 0.60 0.52 0.51 0.48 0.48 0.52 0.54 0.51 0.47 0.42 0.42 0.44 0.41 0.38 0.39 0.41 0.41", "LAK, whole hole": "0.00 0.00 0.00 0.00 0.00 0.00 0.01 0.07 0.24 0.53 0.78 0.94 0.95 0.98 1.02 0.88 0.76 0.72 0.71 0.67 0.58 0.54 0.59 0.60 0.47 0.36 0.37 0.40 0.39 0.40 0.43 0.43 0.40 0.37 0.33 0.35 0.37 0.34 0.32 0.36 0.37"}, "peaks_in_eV_(and_Mb)": {"r²SCAN, whole hole": "533.7 (0.98), 535.0 (1.03), 539.3 (0.61), 543.2 (0.44)", "r²SCAN, half a hole": "535.4 (1.10), 539.1 (0.82), 542.9 (0.54)", "LAK, whole hole": "534.8 (1.03), 539.3 (0.61), 543.2 (0.44), 545.9 (0.37)"}, "edge_eV": {"r²SCAN, whole hole": 532.06, "r²SCAN, half a hole": 532.05, "LAK, whole hole": 532.01}, "mean_energy_eV": {"r²SCAN, whole hole": 538.53, "r²SCAN, half a hole": 538.77, "LAK, whole hole": 538.49}}, "change_from_the_perfect_film_eV": {"edge": {"r²SCAN, whole hole": -0.22, "r²SCAN, half a hole": -0.36, "LAK, whole hole": -0.18}, "mean energy": {"r²SCAN, whole hole": -0.27, "r²SCAN, half a hole": -0.41, "LAK, whole hole": -0.29}}, "run_times": ["r²SCAN ground state, with core levels and field gradients, in VASP, 2 runs (173 to 174 atoms): 616 to 726 s each on 16 vCPUs (AMD EPYC).", "r²SCAN single point with a core hole, and its absorption at that density, in VASP, 2 runs (173 to 174 atoms): 2,351 to 2,668 s each on 16 vCPUs (AMD EPYC).", "r²SCAN single point with half a core hole, and its absorption at that density, in VASP, 2 runs (173 to 174 atoms): 2,173 to 2,599 s each on 16 vCPUs (AMD EPYC).", "LAK single point with a core hole, and its absorption at that density, in VASP, 2 runs (173 to 174 atoms): 2,362 to 2,463 s each on 16 vCPUs (AMD EPYC, Intel Xeon).", "LAK ground state, with core levels and field gradients, in VASP, 2 runs (173 to 174 atoms): 1,064 to 1,434 s each on 16 vCPUs (AMD EPYC)."]}